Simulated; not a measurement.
{"formula": "Li2PbSnCl6", "space_group": "R3", "property": "spin–orbit splittings at the band edges", "method": {"name": "r²SCAN with spin–orbit coupling", "program": "dft", "known_error": "In our tests on 11 semiconductors with no atom heavier than tellurium, r²SCAN's split-off energies were typically 5% under the measured ones (in Carrier and Wei, arXiv:cond-mat/0403409), while its gaps are usually too narrow, and its spin splittings have had only one test against measurement (Sakano et al., arXiv:1205.3005)."}, "notes": ["The bands, and so the gap, were made self-consistent with spin–orbit coupling, with no atom moved.", "Coordinates of k are in the reciprocal axes of the conventional cell.", "The remaining notes are on the crystal's structure and ground state.", "Without spin–orbit coupling, the gap in r²SCAN+rVV10 of a halide of Tl or Pb is typically about 10% too narrow.", "With spin–orbit coupling a gap in r²SCAN+rVV10 is usually too narrow, so it needn't be nearer the real one than the gap without."], "values": {"r²SCAN_gap_without_the_coupling_eV": 3.86, "r²SCAN_gap_with_the_coupling_eV": 3.27, "valence_top_at": "near k = (0.08, 0.13, 1.46)", "conduction_bottom_at": "near k = (0.54, −0.37, 0.92)", "valence_spin_splitting_meV": 5, "conduction_spin_splitting_meV": 180, "conduction_spin_splitting_coefficient_α_eV_Å": 0.71}, "structure": {"cell": {"a": 6.884, "c": 17.354}, "sites": [["Li", "3a", 0, 0, 0], ["Li", "3a", 0, 0, 0.4933], ["Pb", "3a", 0, 0, 0.2042], ["Sn", "3a", 0, 0, 0.699], ["Cl", "9b", 0.0088, 0.4168, 0.7581], ["Cl", "9b", 0.0132, 0.5929, 0.2601]], "relaxed_in": "r²SCAN+rVV10", "starting_structure": "a calculated one from the Alexandria database"}, "ground_state": {"method": "r²SCAN+rVV10", "program": "dft", "energy_above_hull_meV_per_atom": 31, "magnetic_order": "none"}, "notes_on_the_results": {"notes": ["Without the coupling, neither edge is a threefold level that lies clear of the other bands, so no split-off energy is given.", "Spins at the valence edge: the band's two branches lie 5.1 meV apart. The edge lies 0.192 Å⁻¹ from the zone-boundary point k = (0, 0, 1.5), where time reversal makes them meet, and 36 meV higher than the band there. That is more than the splitting, so the edge has been moved by something else, and no linear coefficient describes it.", "Spins at the conduction edge: the band's two branches lie 184 meV apart. The edge lies 0.161 Å⁻¹ from the zone-boundary point k = (0, 0.5, 1), where time reversal makes them meet, and 66 meV lower than the band there. Near that point they part by 2αk, with a linear coefficient α of 0.71 eV Å roughly along [3 1 0], 0.18 along [1 2 −1], and next to nothing at right angles to both. The spins keep mostly to one axis, roughly along [3 0 1]. Their component along it makes up 95% of their squared length, with each direction of k weighted by its splitting squared. The points that are equivalent to it, or nearly, have other axes, and over them all the share is 35%. Rashba's pattern makes up 5% of the spins' squared length, with the same weights."]}, "run_times": {"this_property": ["r²SCAN single point, 2 runs (10 atoms): 5 s (50 k-points) and 16 s (196 k-points) on 4 vCPUs.", "r²SCAN single point with band energies, 3 runs (10 atoms, 50 k-points): from 6 s (bands at 25 k-points) to 9 s (bands at 15 k-points) on 4 vCPUs, summing to 22 s.", "r²SCAN+SOC single point with band energies (10 atoms, 50 k-points, with a search for the band edges over many further k-points): 15 s on 16 vCPUs (AMD EPYC).", "Together these used 6.9 vCPU-minutes."]}}